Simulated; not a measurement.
{"formula": "CaFe2As2", "space_group": "I4/mmm", "property": "surface energy and work function", "of": {"face": "(1 0 3)", "termination": "Fe, with As at 0.42 Å beneath it as cut"}, "method": {"name": "r²SCAN on a slab", "program": "dft", "known_error": "In our r²SCAN tests on four faces of Fe and Ni, work functions were 0.25 to 1.0 eV too low, and Fe's mean surface energy matched measurement; other magnets' are untested."}, "notes": ["The slab was started in the crystal's magnetic order, and no other was tried at the face.", "The surface stress is rough: in our test on one face of a metal, it went from 0.8 to 1.9 N/m with the mesh and the thickness.", "The moments are sizes, for each element's outermost atoms, however deep those lie. Each is within a sphere whose radius is about 0.4 of its atom's shortest bond, so a change in that bond at the face changes the value by that alone.", "The cut breaks 12.1 Ca–As (3.15 to 3.25 Å), 6.1 Fe–As (2.42 Å) and 6.1 Fe–Fe (2.70 to 2.81 Å) bonds per nm², for the two new faces together.", "The slab is bare and stoichiometric. A learned potential (PET-OMat) chose its cut and starting positions, from which r²SCAN relaxed it. A reconstruction may have been missed, and no other thickness was tried.", "The remaining notes are on the crystal's structure and ground state.", "r²SCAN puts the magnetic metals Cr, Fe and Co too low in energy beside many of their compounds, so one that has been made can seem unstable, most of all where that element is among its competing phases.", "In square sheets of Fe in tetrahedra, r²SCAN gives moments that are too large, and often a gap. Real crystals with such sheets are mostly metals, with smaller moments or, as in FeSe and LiFeAs, no magnetic order.", "r²SCAN can give a metal moments that are too large, or that the real one lacks, and can choose the wrong order."], "caution": "The crystal's structure or ground state is in some doubt; see the notes after the results.", "structure": {"cell": {"a": 3.896, "c": 12.245}, "sites": [["Ca", "2a", 0, 0, 0], ["Fe", "4d", 0, 0.5, 0.25], ["As", "4e", 0, 0, 0.3672]], "relaxed_in": "r²SCAN", "starting_structure": "a calculated one from the Materials Project", "slab": {"atoms": 50, "thickness_A": 14.1, "surface_cell": {"a": 7.79, "b": 8.63, "gamma": 78.6}}}, "values": {"surface_energy_J_per_m2": 0.68, "work_function_eV": 3.99, "tensile_surface_stress_averaged_over_directions_N_per_m": 1.1, "outer_atoms_move_out_from_slab_middle_A": {"Fe": -0.24}, "moment_within_spheres_of_topmost_atoms_μB": {"Fe": 2.91}, "their_moment_within_spheres_in_the_crystal_μB": {"Fe": 2.8}}, "measured": ["Measured on CaFe2As2 (122-type iron arsenide, I4/mmm): work function 2.7 eV ((001) face, photoemission spectroscopy)."], "ground_state": {"method": "r²SCAN", "program": "dft", "energy_above_hull_meV_per_atom": 7, "magnetic_order": "antiferromagnetic"}, "notes_on_the_results": {"notes": ["The remaining notes are on the crystal's structure and ground state.", "In its magnetic order, a distortion strains the crystal by up to 2.1%, which is averaged out in the structure that is given."]}, "run_times": {"this_property": ["The learned potential PET-OMat, first guess at the structure, which DFT may not use (10 atoms): 10 s on 4 vCPUs (AMD EPYC).", "The learned potential PET-OMat, screening and relaxations of candidate slabs, 4 runs: from 8 s (at most 97 atoms) to 3.4 min (at most 96 atoms, 12 faces) on 16 vCPUs (AMD EPYC), summing to 5.4 min.", "r²SCAN relaxation in a fixed cell, 5 runs (spin-polarised, cell with vacuum): from 70 s (30 atoms, 49 k-points, 5 steps) to 25 min (60 atoms, 18 k-points, 16 steps) on 16 vCPUs (AMD EPYC), summing to 33 min.", "r²SCAN single point, 9 runs (spin-polarised): from 48 s (10 atoms, 1,210 k-points) to 9.0 min (60 atoms, 36 k-points, cell with vacuum) on 16 vCPUs (AMD EPYC), summing to 25 min.", "Together these used 17 vCPU-hours.", "These runs were for 5 cuts of its faces together."]}}